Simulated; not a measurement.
{"formula": "NaSm3SiS7", "space_group": "P6_3", "property": "refractive index and optical absorption", "method": {"name": "r²SCAN by independent particles, moved to HSE06's gap, without excitons, local fields, phonons or spin–orbit coupling", "program": "our DFT code", "known_error": "We have no test with 4f electrons held in the core, and in our tests on 54 other crystals with direct gaps over 1.2 eV, it missed the refractive index measured below the gap by 3% on average."}, "notes": ["The 4f electrons of Sm are held in the core, so every transition from or to them is missing, and the real crystal can absorb light below these onsets.", "The onsets share the error of HSE06's gap. In our tests on six semiconductors with 4f electrons in the core, HSE06's gap was narrower than the measured one, mostly an edge of absorption, by 0.35 eV on average and by up to 0.6.", "Coordinates of k are in the reciprocal axes of the conventional cell.", "The remaining notes are on the crystal's structure and ground state.", "Sm is calculated as trivalent, with its 4f electrons held in the core, so their moment and levels are left out. Its PAW file is pslibrary's, regenerated with an added f projector that was set by agreement with VASP.", "The gap in r²SCAN is usually too narrow, but the 4f levels that are left out, above all Pr's and Tb's, can really lie inside a wide gap, and make the real one narrower still."], "structure": {"cell": {"a": 10.157, "c": 5.732}, "sites": [["Na", "2a", 0, 0, 0], ["Sm", "6c", 0.1252, 0.3608, 0.269], ["Si", "2b", "1/3", "2/3", 0.8576], ["S", "2b", "1/3", "2/3", 0.4911], ["S", "6c", 0.0895, 0.2584, 0.7487], ["S", "6c", 0.1131, 0.5904, 0.0039]], "relaxed_in": "r²SCAN", "starting_structure": "a calculated one from the Materials Project"}, "values": {"refractive_index_at_long_wavelengths": 2.47, "electronic_permittivity": 6.11, "refractive_index_at_589_nm": 2.6, "birefringence_at_long_wavelengths": 0.008, "birefringence_at_589_nm": 0.005, "abbe_number": 15, "onset_of_direct_absorption_at_1_per_μm_eV": 3.44, "onset_above_band_gap_eV": 0.53, "onset_of_direct_absorption_at_10_per_μm_eV": 3.8, "direct_absorption_at_589_nm_per_μm": 0, "efficiency_of_an_ideal_solar_cell_0.5_μm_thick_by_direct_absorption_percent": 2.1}, "ground_state": {"method": "r²SCAN", "program": "our DFT code", "energy_above_hull_meV_per_atom": 24, "magnetic_order_without_4f_moments": "none"}, "notes_on_the_results": {"notes": ["Every transition is moved up by 0.57 eV, which makes the least direct gap 3.09 eV, as in HSE06. The band gap in HSE06 is 2.91 eV, and without phonons nothing is absorbed between the two.", "The transition across r²SCAN's least direct gap, at a point near k = (0.33, 0.17, 0), is weak: its Kane energy 2|p|²/m is 0.06 eV, as a mean over polarisations (0.06 across c and 0.05 along c). The first transition at that point whose mean Kane energy is 1 eV or more lies 1.69 eV higher.", "Direct absorption that is under 1 per μm, but can still matter in a thick piece, begins at the least direct gap of 3.09 eV.", "Some polarisation reaches 1 per μm at 3.40 eV, and at 3.53 eV all of them do, a spread of 0.13 eV. By axis, it is first reached at 3.40 eV across c and 3.53 eV along c.", "Up to 10 eV, the mean ε₂, smoothed, has a peak of 12 at 6.0 eV.", "Sunlight (AM1.5G) offers 2.4 mA/cm² above the band gap of 2.91 eV, of which a film 500 nm thick on a mirror, with no reflection at its front, absorbs 0.9. With only the radiative loss of a perfect absorber with that gap, a film's efficiency would be 2.1%."]}, "run_times": {"this_property": ["Our DFT code, HSE06 single point with band energies (24 atoms, 36 k-points, bands at 2 k-points): 5.2 min on 16 vCPUs (AMD EPYC).", "Our DFT code, r²SCAN single point with independent-particle optics, 2 runs (24 atoms, 45 k-points): 80 s (1 k-point for the optics, 75 empty bands) and 21 min (127 empty bands) on 4 vCPUs (Intel Xeon).", "Together these used 2.9 vCPU-hours."]}}